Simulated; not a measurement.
{"formula": "AgVO(AsO4)", "space_group": "C2/c", "property": "magnetic ordering temperature, exchange couplings and magnons", "method": {"name": "r²SCAN+U (U = 1 eV on V) fit to collinear orders' energies, with a classical Monte Carlo", "program": "The DFT code and UppASD 6.0.2", "known_error": "On oxides and fluorides with a U it was mostly too low, and came within a quarter of the measured ordering temperature for 7 of 9 in our first test but only 1 of 11 in a second, where it gave 0.1 to 2 times the measured one, and it was far too high for a ferromagnetic iodide."}, "notes": ["These values belong to the calculated collinear order, which may well not be the real one, and another order would have others.", "The couplings are from the energies of collinear orders, with the relaxed crystal held. 19 runs were made, in cells of up to 32 atoms. The k-meshes have 48 to 96 points.", "The magnons are from linear spin-wave theory without anisotropy.", "The Curie–Weiss temperature is much rougher than an ordering temperature, and can have the wrong sign where couplings compete.", "A coupling's neighbours are the number of such pairs that an atom of its first site has, on average.", "With the same couplings, quantum spins S would have mean-field and Curie–Weiss temperatures (S + 1)/S times as large as these classical ones.", "With a U the couplings and magnons may still be too strong. Classical spins order too low, which can hide that in the temperature.", "The remaining notes are on the crystal's structure and ground state.", "r²SCAN+U can choose the wrong magnetic order, or give one to a crystal that really has none.", "A U can give moments to a compound with one d electron that really has none, as it does the metal SrVO₃, and VO₂, whose ions really pair."], "caution": "The crystal's structure or ground state is in some doubt; see the notes after the results.", "values": {"neel_temperature_K": 14, "mean_field_temperature_K": 36, "curie_weiss_temperature_K": 30, "model_keeps_the_order": true, "magnon_bandwidth_meV": 33, "fastest_magnon_speed_km_per_s": 3.3, "slowest_magnon_speed_km_per_s": 0.77, "mean_spins_with_what_they_induce_μB": {"V": 1.0}, "chief_couplings": [{"pair": "V–V", "distance_Å": 3.51, "neighbours": 2, "spins": "parallel", "J_meV": 3.88}, {"pair": "V–V", "distance_Å": 5.57, "neighbours": 2, "spins": "opposed", "J_meV": -0.81}, {"pair": "V–V", "distance_Å": 5.57, "neighbours": 2, "spins": "opposed", "J_meV": 0.15}, {"pair": "V–V", "distance_Å": 5.82, "neighbours": 4, "spins": "opposed", "J_meV": 0.12}, {"pair": "V–V", "distance_Å": 7.01, "neighbours": 2, "spins": "parallel", "J_meV": 0.38}]}, "structure": {"cell": {"a": 6.691, "b": 8.902, "c": 7.015, "beta": 113.73}, "sites": [["Ag", "4e", 0, 0.3289, 0.25], ["V", "4a", 0, 0, 0], ["As", "4e", 0, 0.6864, 0.25], ["O", "4e", 0, 0.0547, 0.25], ["O", "8f", 0.1081, 0.2047, 0.6161], ["O", "8f", 0.1913, 0.4282, 0.9176]], "relaxed_in": "r²SCAN+U (U = 1 eV on V)", "starting_structure": "a calculated one from the Alexandria database"}, "ground_state": {"method": "r²SCAN+U", "program": "dft", "energy_above_hull_meV_per_atom": 14, "magnetic_order": "antiferromagnetic", "kind_of_order_is_decided_in_this_method": false}, "notes_on_the_results": {"notes": ["They are fitted to E = −Σ J e·e over pairs of unit vectors, so a positive J favours parallel spins. There are 7 couplings, out to 7.0 Å, which take in those of longer bonds. Of the couplings, 2 are too small to tell from none, and taken as none. The fit misses the energies by 0.05 meV per spin, where those energies span 9.0 meV per spin.", "All of one atom's couplings add up to: V +9.37 meV. In such a sum each counts as positive where it favours this order. In the model, parallel spins lie 0.85 meV per spin above this order, with the structure held.", "In the model this order is stable against every small turn, so no spiral, canting or other order lies lower.", "The remaining notes are on the crystal's structure and ground state.", "The crystal lies 14 meV per atom above another structure of this formula, one built by analogy with a form of NaVAsO₅, in space group P2_1/c.", "The magnetic order is undecided, since the lowest states are too close to rank with confidence."]}, "run_times": {"this_property": ["r²SCAN+U single point, 19 runs (spin-polarised): from 9 s (16 atoms, 96 k-points) to 55 s (32 atoms, 64 k-points) on 16 vCPUs (AMD EPYC), summing to 9.7 min.", "UppASD, classical Heisenberg Monte Carlo temperature scan with the model's ground state and spin waves (4 spins and 24 couplings per cell, supercells of some thousands of spins): 41 s on 16 vCPUs (AMD EPYC).", "Together these used 2.8 vCPU-hours."]}}